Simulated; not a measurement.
{"formula": "KBe2CrF8", "space_group": "R-3", "property": "magnetic ground state among collinear orders", "method": {"name": "r²SCAN+U (U = 1 eV on Cr)", "program": "dft", "known_error": "On oxides and halides with a U in our tests, it told rightly whether a magnet has a net moment or is an antiferromagnet in 158 of 184, missed measured ordered moments by 0.3 μB on average, and gave an order to 10 of 11 that really have none. Its competing phases and elements may have used any of our builds. Put on one zero, their energies agreed within 0.13 meV per atom in nine of ten, but about one magnetic run in fifty ended in another state."}, "notes": ["The moments are spins alone, and a site's is that within a sphere whose radius is about 0.4 of its atom's shortest bond.", "In our tests on five chlorides and bromides, the gap in r²SCAN with a U was up to 1.5 eV too narrow. We have tested no fluoride, whose gap may be several eV too narrow."], "caution": "Some of these results are doubtful; see the notes after them.", "structure": {"cell": {"a": 4.725, "c": 23.387}, "sites": [["K", "3a", 0, 0, 0], ["Be", "6c", 0, 0, 0.2398], ["Cr", "3b", 0, 0, 0.5], ["F", "6c", 0, 0, 0.303], ["F", "18f", 0.0098, 0.3716, 0.8819]], "relaxed_in": "r²SCAN+U (U = 1 eV on Cr)", "starting_structure": "a calculated one from the Alexandria database"}, "values": {"magnetic_order": "ferromagnetic", "kind_of_order_is_decided_in_this_method": false, "net_moment_μB_per_formula_unit": 3.0, "magnetisation_T": 0.23, "site_moments_μB": {"Cr": 2.42}, "list_of_orders": [{"order": "parallel spins", "energy_meV_per_magnetic_atom": 0}, {"order": "spins opposed in none of the Cr–Cr pairs at 4.72 Å and all at 8.26 Å", "energy_meV_per_magnetic_atom": 0.0}, {"order": "spins opposed in 2/3 of the Cr–Cr pairs at 4.72 Å and 2/3 at 8.26 Å", "energy_meV_per_magnetic_atom": 0.2}, {"order": "spins opposed in 2/3 of the Cr–Cr pairs at 4.72 Å and 1/3 at 8.26 Å", "energy_meV_per_magnetic_atom": 0.2}]}, "ground_state": {"method": "r²SCAN+U", "program": "dft", "energy_above_hull_meV_per_atom": 11}, "notes_on_the_results": {"notes": ["By their coarse meshes of k-points, the list's energies can be several meV off.", "The lowest orders that were compared lie within 1 meV per magnetic atom of each other, so in this method the crystal would order only below about 10 K, if at all, unless other pairs of spins couple more strongly.", "The magnetic order is undecided, since the lowest states are too close to rank with confidence. One of them has opposed spins and no net moment, and the values are for another.", "This is the lowest state found from five collinear starts. The list's distances and energies, per Cr, are from rougher runs with fewer k-points, on the structure relaxed from parallel spins. With the full k-points, and relaxed only where that promised a gain, the best other state lies within 0.1 meV per Cr of it. The list leaves out the state without moments, which lies at +3616."]}}